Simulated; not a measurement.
{"formula": "K2LiPdF6", "space_group": "I4/mmm", "property": "relaxed structure and formation energy", "method": {"name": "r²SCAN", "program": "dft", "known_error": "On oxides and halides in our tests, it missed measured formation enthalpies by 0.07 eV per atom and volumes by 1% on average. Its competing phases and elements may have used any of our builds. Put on one zero, their energies agreed within 0.13 meV per atom in nine of ten, but about one magnetic run in fifty ended in another state."}, "notes": ["A learned potential took the relaxation's first steps, and DFT finished it. No distortion of lower symmetry was looked for, except any that an order of spins or orbitals brings, so the crystal may be unstable against one.", "The hull is built from a list of measured and predicted phases of these elements, in the same method. Most of those were relaxed by a learned potential and then loosely by DFT, which in a few left the potential's cell as it was.", "In our tests the cohesive energies of 22 transition metals missed by 0.4 eV per atom on average, and a compound carries its elements' errors in proportion.", "A label such as F1 counts that element's sites, in the structure's order.", "The formation energy is relative to bcc K, bcc Li, fcc Pd (ferromagnetic in r²SCAN, unlike the real metal; the moments lower that metal by about 10 meV per Pd atom) and F₂ molecules.", "The relaxed crystal is itself among the listed phases, one from the Materials Project.", "Its gap is called direct or indirect in the zone of the magnetic cell, which is twice as large as the crystal's primitive cell and folds its bands.", "r²SCAN can choose the wrong magnetic order, or give one to a crystal that really has none."], "caution": "Some of these results are doubtful; see the notes after them.", "structure": {"cell": {"a": 5.669, "c": 8.27}, "sites": [["K", "4d", 0, 0.5, 0.25], ["Li", "2a", 0, 0, 0], ["Pd", "2b", 0, 0, 0.5], ["F", "4e", 0, 0, 0.2376], ["F", "8h", 0.2555, 0.2555, 0]], "relaxed_in": "r²SCAN", "before_relaxation": {"source": "a calculated one from the Materials Project", "space_group": "I4/mmm", "cell": {"a": 5.8, "c": 8.458}, "sites": [["K", "4d", 0, 0.5, 0.25], ["Li", "2a", 0, 0, 0], ["Pd", "2b", 0, 0, 0.5], ["F", "4e", 0, 0, 0.2391], ["F", "8h", 0.2564, 0.2564, 0]]}}, "values": {"formation_energy_eV_per_atom": -2.517, "energy_above_hull_meV_per_atom": 4, "cohesive_energy_eV_per_atom": 3.78, "band_gap_eV": 0.96, "gap_is_direct": true, "least_direct_gap_eV": 0.96, "density_g_per_cm3": 3.82, "volume_Å3_per_atom": 13.29, "magnetic_order": "antiferromagnetic", "kind_of_order_is_decided_in_this_method": true, "net_moment_μB_per_formula_unit": 0.0, "dimensions_of_bonding": 3, "is_polar": false, "nearest_neighbours_Å": {"Li–F": 1.96, "Pd–F": 1.96, "K–F": 2.84}, "neighbours": {"K": "12 F (4 at 2.84 and 8 at 2.88 Å) [KF₁₂ cuboctahedron]", "Li": "6 F (2 at 1.96 and 4 at 2.05 Å) [LiF₆ octahedron]", "Pd": "6 F (4 at 1.96 and 2 at 2.17 Å)", "F1": "1 Li at 1.96 Å, 1 Pd at 2.17 Å and 4 K at 2.84 Å", "F2": "1 Pd at 1.96 Å, 1 Li at 2.05 Å and 4 K at 2.88 Å"}, "shortest_distances_of_other_pairs_Å": {"K–Li": 3.51, "K–Pd": 3.51}, "lowest_mixture_of_other_formulas": [{"formula": "K2PdF6", "space_group": "P-3m1", "share_of_atoms": 0.45, "formation_energy_eV_per_atom": -2.335, "structure_is_from": "the Materials Project"}, {"formula": "K2PdF4", "space_group": "C2/m", "share_of_atoms": 0.35, "formation_energy_eV_per_atom": -2.387, "structure_is_from": "the Materials Project"}, {"formula": "LiF", "space_group": "Fm-3m", "share_of_atoms": 0.2, "formation_energy_eV_per_atom": -3.171, "structure_is_from": "the Materials Project"}], "energy_above_that_mixture_meV_per_atom": 4}, "measured": ["Measured on K2LiPdF6 (cubic, Fm-3m): density 3.745 g/cm³ (calculated from X-ray cell)."], "notes_on_the_results": {"notes": ["Through its 6 F, Li shares corners with 6 Pd. Through its 6 F, Pd shares corners with 6 Li. That count leaves out K.", "Learned potentials relaxed some other structures of this formula and put them higher, and DFT didn't calculate them, so one may still be lower. The nearest is in space group Fm-3m, and is estimated to lie about 20 meV per atom higher.", "Without a U, the gap in r²SCAN of a compound with moments on an open d shell can be several times too narrow."]}, "run_times": {"relaxation_and_ground_state": ["The learned potential PET-MAD, first guess at the structure, which DFT may not use (10 atoms): 13 s on 4 vCPUs (Intel Xeon).", "r²SCAN single point, 9 runs: from 6 s (10 atoms, 5×5×5 k-mesh, spin-polarised, light settings) to 27 s (10 atoms, 8×8×8 k-mesh, spin-polarised) on 4 vCPUs (Intel Xeon), summing to 91 s.", "r²SCAN single point, 2 runs (20 atoms, spin-polarised): 6 s (150 k-points) and 8 s (64 k-points, light settings) on 16 vCPUs (Intel Xeon).", "r²SCAN relaxation, 2 runs (10 atoms, spin-polarised): 9 s (5×5×5 k-mesh, 2 steps) and 26 s (75 k-points, 9 steps) on 4 vCPUs (Intel Xeon).", "r²SCAN relaxation, 2 runs (10 atoms, spin-polarised, 2 steps): 6 s (300 k-points) and 7 s (7×7×7 k-mesh) on 16 vCPUs (Intel Xeon).", "r²SCAN single point with band energies, 3 runs (20 atoms, 150 k-points, spin-polarised): from 10 s (bands at 11 k-points) to 25 s (bands at 79 k-points) on 16 vCPUs (Intel Xeon), summing to 54 s.", "Together these used 31 vCPU-minutes."]}}